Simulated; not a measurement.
{"material": "amorphous SiO₂/largely crystalline HfO₂ with an oxide layer of 50% B and 50% Zr", "family": "dipole layers between amorphous silica and largely crystalline hafnia", "design": {"dopant": "B", "codopant": "Zr", "share": 50}, "added_cations_1e14_per_cm2": {"B": 3.63, "Zr": 3.63}, "method": "Learned potentials made this structure. NEP89 quenched the two films, and PET-MAD relaxed them, and then, with every mass set to 25 u, melted the middle of the stack at 5000 K, held it at 3200 K for 4.5 ps, cooled it to 1400 K in 9 ps and then to 100 K, and relaxed it. r²SCAN at 500 eV (PAW, Γ point, dipole correction) then relaxed it for up to 12 steps, towards 0.12 eV/Å. Atoms tagged 0 stayed where the potentials put them, and those tagged 2 moved as one body. The undoped stacks' and crystalline oxides' values were calculated beforehand in the DFT code, with the same PAW files. A threshold shift is the vacuum step of a blank, which is the same stack with a layer of HfO₂, less this stack's.", "check_against_measurements": "This method missed its check: for six elements, differences between mean shifts were 0.32 V off, where 0.25 was allowed and predicting no change gives 0.44. That supports a large change's direction, and not its size. The other quantities are unchecked. No measured shift was compared for B. No measured shift was compared for Zr.", "limits": "There is no silicon channel, gate metal or fixed charge, and the layer was put at the interface by hand. The potentials have no explicit long-range electrostatics. PET-MAD's energies favour large dipoles more than r²SCAN's do, so it probably exaggerates differences between layers. The slab's free faces can set its gap. The melt's height is fixed by an assumed volume for each oxide, which the added thickness mostly repeats.", "note": "This is one small glass. Its step scatters from glass to glass by 0.6 to 1.2 V, depending on the layer, so only the mean of many is a prediction. A state's shares are as the DFT code divides it among the atoms, and another division would give other shares.", "zero_of_the_shifts": "The blank only adds HfO₂ to HfO₂, which should shift nothing, yet its vacuum step lies 0.26 ± 0.05 V from that of the stack with no layer, for an unknown cause. So the zero of these shifts is unsure by about that much, and those from the blank were mostly more negative than the measured ones. This layer's mean shift is negative from the blank and positive from the stack with no layer, so the calculation doesn't show which way it moves a threshold.", "threshold_shift_of_all_cells_V": {"mean": -0.126, "standard_error": 0.064, "cells": 127, "mean_from_the_stack_with_no_layer": 0.138}, "r2SCAN": {"vacuum_step_hafnia_less_silica_eV": -1.115, "slab_gap_eV": 3.667, "highest_filled_state_shares": {"O": 0.95, "Si": 0.0, "Hf": 0.04, "B": 0.0, "Zr": 0.01}, "lowest_empty_state_shares": {"O": 0.36, "Si": 0.0, "Hf": 0.21, "B": 0.0, "Zr": 0.43}, "threshold_shift_V": -0.456, "largest_force_left_eV_per_angstrom": 0.106, "dopants": {"B": {"effective_coordination_number": 2.96, "oxygen_bond_angstrom": 1.369, "share_of_its_oxygens_on_Si": 0.5, "share_of_its_oxygens_on_Hf": 0.33}, "Zr": {"effective_coordination_number": 5.32, "oxygen_bond_angstrom": 2.09, "share_of_its_oxygens_on_Si": 0.05, "share_of_its_oxygens_on_Hf": 0.79}}, "Si_O_Si_bridges": 44, "oxygens_on_one_Si": 8, "O_O_bonds": 0}, "structure_from_the_learned_potentials": {"cell_angstrom": [10.5, 10.5, 29.0], "elements": "O Si Si O O Si Si O O Si O O O O O O Si Si O O O O O Si O O O O O Si O O Si Si Si O O O O O Si O Si O O Si O Si O O O O O O Si Si Si O Si O Si O O O O O Si Si Si O O O O O O O Hf O O Hf Hf O Hf O Hf O O Hf O O O Hf O O Hf O Hf O O Hf O O O O Hf O O O Hf Hf O O O Hf O Hf O Hf O O O Hf O Hf O Hf O O O Hf O O Hf O O Hf O Hf O O O Hf O O O O O B Zr Zr O O O O O O O O O B B Zr O O B Zr", "tags": "0111011010010010000011001111000001011000110100110100011000110100110110001221211212112121121222211112112222122112222121112112211212111221221121221111111111111111111111", "positions_angstrom": [[3.617, 1.126, 7.459], [4.56, 10.201, 13.38], [0.728, 0.934, 11.54], [8.218, 0.946, 10.46], [2.63, 7.328, 5.632], [6.035, 7.56, 12.723], [3.47, 1.801, 11.544], [6.095, 4.151, 5.869], [7.608, 7.398, 12.818], [1.507, 3.139, 6.255], [9.418, 0.23, 6.086], [3.594, 8.681, 10.737], [2.141, 4.634, 6.016], [0.182, 6.115, 6.078], [6.184, 3.049, 10.235], [10.441, 2.784, 5.923], [6.279, 2.517, 6.06], [1.749, 6.162, 6.408], [7.219, 9.412, 6.938], [8.988, 1.961, 8.009], [5.645, 9.053, 13.098], [9.902, 1.377, 12.383], [2.459, 2.173, 5.358], [8.832, 9.543, 7.039], [5.36, 6.556, 13.802], [7.683, 0.284, 13.178], [9.397, 7.842, 10.846], [9.92, 6.626, 13.165], [9.32, 8.074, 6.643], [2.61, 7.685, 8.728], [4.846, 8.746, 6.399], [6.202, 2.205, 7.658], [6.778, 5.261, 6.86], [9.101, 7.827, 12.425], [9.443, 6.507, 7.014], [0.264, 1.158, 9.975], [6.146, 4.798, 12.448], [1.699, 2.822, 7.85], [9.465, 6.393, 8.646], [7.808, 2.2, 5.608], [2.422, 8.768, 11.992], [5.638, 7.151, 11.217], [3.26, 8.761, 6.176], [1.33, 7.735, 9.888], [5.09, 1.649, 5.343], [9.194, 1.832, 6.384], [3.16, 1.626, 9.96], [8.297, 1.296, 12.065], [9.324, 9.931, 8.537], [0.099, 5.584, 11.074], [3.969, 6.852, 9.042], [2.619, 8.9, 7.653], [6.53, 4.688, 8.36], [3.128, 9.398, 13.441], [6.019, 3.319, 11.809], [3.077, 2.262, 8.486], [6.088, 8.315, 7.305], [6.265, 6.781, 6.815], [10.391, 6.853, 10.001], [4.374, 0.54, 12.012], [3.602, 1.123, 5.828], [4.419, 3.013, 12.059], [8.343, 5.433, 6.515], [1.749, 6.509, 8.016], [7.319, 2.55, 12.379], [1.311, 9.902, 11.632], [5.746, 3.326, 8.737], [9.32, 0.906, 9.244], [4.861, 7.815, 10.015], [5.972, 8.356, 8.938], [3.092, 10.142, 5.325], [4.138, 3.494, 8.586], [1.655, 1.025, 18.006], [0.316, 7.88, 21.651], [0.364, 9.632, 23.606], [9.36, 9.698, 19.969], [1.73, 9.63, 22.131], [4.853, 0.543, 14.687], [3.211, 7.708, 18.541], [6.979, 2.623, 22.15], [10.358, 7.71, 19.62], [5.568, 0.878, 21.661], [9.522, 8.805, 16.512], [6.519, 4.512, 17.813], [9.571, 4.374, 23.242], [1.324, 4.209, 17.948], [8.423, 9.628, 23.671], [0.108, 4.211, 19.535], [1.042, 6.138, 15.835], [8.091, 4.373, 21.863], [4.239, 6.006, 20.265], [6.979, 6.124, 22.149], [3.166, 9.628, 23.665], [8.425, 6.127, 23.671], [1.73, 2.629, 22.128], [6.947, 9.656, 19.913], [4.997, 7.624, 19.564], [6.721, 1.215, 17.867], [5.744, 4.486, 14.803], [6.982, 9.625, 22.145], [1.265, 6.149, 19.875], [4.172, 2.651, 19.576], [5.609, 2.623, 23.622], [5.564, 4.373, 21.663], [1.729, 6.13, 22.131], [2.845, 7.88, 21.847], [4.178, 0.892, 17.729], [8.094, 7.875, 21.858], [9.569, 7.876, 23.241], [5.341, 4.414, 19.638], [6.774, 6.162, 19.973], [5.565, 7.869, 21.662], [8.424, 2.623, 23.675], [9.571, 0.877, 23.24], [5.61, 6.122, 23.622], [2.859, 9.737, 18.162], [0.314, 4.379, 21.65], [5.512, 0.999, 19.482], [9.485, 2.564, 19.01], [0.596, 7.928, 17.834], [0.366, 2.629, 23.607], [2.88, 2.718, 18.075], [6.616, 2.688, 20.107], [4.312, 4.377, 23.243], [5.609, 9.626, 23.612], [2.182, 7.895, 14.914], [9.418, 3.783, 16.336], [2.848, 0.878, 21.845], [5.789, 6.996, 17.685], [4.312, 7.876, 23.243], [4.408, 9.682, 19.554], [0.43, 8.694, 15.228], [0.21, 0.837, 19.424], [2.844, 4.382, 21.847], [0.365, 6.127, 23.608], [5.482, 1.637, 16.175], [0.318, 0.883, 21.649], [4.314, 0.876, 23.242], [1.431, 9.629, 19.863], [1.406, 2.594, 20.015], [8.096, 0.876, 21.855], [7.645, 6.2, 18.059], [3.167, 2.629, 23.658], [3.167, 6.13, 23.663], [8.378, 8.263, 18.503], [9.362, 5.864, 19.183], [1.955, 1.852, 12.122], [8.163, 9.291, 19.441], [9.916, 5.284, 15.194], [8.539, 2.029, 17.11], [8.729, 6.746, 16.316], [3.413, 6.46, 16.03], [7.292, 2.14, 15.615], [1.992, 7.45, 12.8], [3.75, 4.823, 18.143], [0.027, 4.482, 13.336], [2.889, 9.149, 16.273], [8.271, 9.621, 15.179], [9.582, 0.264, 17.465], [5.745, 5.22, 13.687], [8.433, 9.88, 13.868], [2.102, 6.212, 17.736], [9.396, 9.236, 13.101], [4.157, 3.128, 16.437], [10.421, 5.493, 12.455], [4.922, 5.264, 16.496]]}, "structure_after_r2SCAN": {"cell_angstrom": [10.5, 10.5, 29.0], "elements": "O Si Si O O Si Si O O Si O O O O O O Si Si O O O O O Si O O O O O Si O O Si Si Si O O O O O Si O Si O O Si O Si O O O O O O Si Si Si O Si O Si O O O O O Si Si Si O O O O O O O Hf O O Hf Hf O Hf O Hf O O Hf O O O Hf O O Hf O Hf O O Hf O O O O Hf O O O Hf Hf O O O Hf O Hf O Hf O O O Hf O Hf O Hf O O O Hf O O Hf O O Hf O Hf O O O Hf O O O O O B Zr Zr O O O O O O O O O B B Zr O O B Zr", "tags": "0111011010010010000011001111000001011000110100110100011000110100110110001221211212112121121222211112112222122112222121112112211212111221221121221111111111111111111111", "positions_angstrom": [[3.617, 1.126, 7.459], [4.628, 10.196, 13.256], [0.754, 0.936, 11.515], [8.248, 0.924, 10.44], [2.63, 7.328, 5.632], [6.097, 7.51, 12.7], [3.525, 1.768, 11.516], [6.095, 4.151, 5.869], [7.672, 7.399, 12.659], [1.507, 3.139, 6.255], [9.418, 0.23, 6.086], [3.594, 8.773, 10.578], [2.141, 4.634, 6.016], [0.182, 6.115, 6.078], [6.214, 2.922, 10.187], [10.441, 2.784, 5.923], [6.279, 2.517, 6.06], [1.749, 6.162, 6.408], [7.219, 9.412, 6.938], [8.988, 1.961, 8.009], [5.64, 8.951, 13.172], [9.93, 1.347, 12.386], [2.459, 2.173, 5.358], [8.832, 9.543, 7.039], [5.629, 6.398, 13.792], [7.714, 0.122, 13.051], [9.461, 7.818, 10.761], [9.992, 6.522, 13.003], [9.32, 8.074, 6.643], [2.61, 7.685, 8.728], [4.846, 8.746, 6.399], [6.202, 2.205, 7.658], [6.778, 5.261, 6.86], [9.186, 7.77, 12.329], [9.443, 6.507, 7.014], [0.28, 1.209, 9.959], [6.28, 4.769, 12.209], [1.699, 2.822, 7.85], [9.465, 6.393, 8.646], [7.808, 2.2, 5.608], [2.445, 8.8, 11.839], [5.533, 7.153, 11.241], [3.26, 8.761, 6.176], [1.353, 7.784, 9.857], [5.09, 1.649, 5.343], [9.194, 1.832, 6.384], [3.151, 1.626, 9.95], [8.328, 1.231, 12.043], [9.324, 9.931, 8.537], [0.244, 5.554, 10.908], [3.969, 6.852, 9.042], [2.619, 8.9, 7.653], [6.53, 4.688, 8.36], [3.159, 9.466, 13.259], [6.068, 3.236, 11.743], [3.077, 2.262, 8.486], [6.088, 8.315, 7.305], [6.265, 6.781, 6.815], [10.454, 6.849, 9.919], [4.506, 0.514, 11.861], [3.602, 1.123, 5.828], [4.468, 2.987, 12.046], [8.343, 5.433, 6.515], [1.749, 6.509, 8.016], [7.329, 2.461, 12.375], [1.29, 9.893, 11.53], [5.746, 3.326, 8.737], [9.343, 0.91, 9.232], [4.852, 7.834, 9.99], [5.972, 8.356, 8.938], [3.092, 10.142, 5.325], [4.138, 3.494, 8.586], [2.069, 0.97, 17.634], [0.778, 7.828, 21.276], [0.827, 9.579, 23.23], [9.814, 9.609, 19.626], [2.193, 9.577, 21.756], [5.004, 0.634, 14.465], [3.647, 7.667, 18.208], [7.442, 2.571, 21.774], [10.739, 7.602, 19.288], [6.03, 0.826, 21.286], [9.848, 8.777, 16.261], [6.894, 4.418, 17.447], [10.033, 4.322, 22.866], [1.733, 4.152, 17.578], [8.885, 9.575, 23.296], [0.526, 4.121, 19.17], [1.35, 6.138, 15.586], [8.553, 4.32, 21.487], [4.684, 5.969, 19.929], [7.441, 6.072, 21.774], [3.628, 9.576, 23.29], [8.887, 6.075, 23.296], [2.192, 2.576, 21.753], [7.399, 9.624, 19.549], [5.44, 7.571, 19.205], [7.112, 1.213, 17.517], [6.185, 4.286, 14.563], [7.445, 9.573, 21.77], [1.69, 6.082, 19.523], [4.59, 2.607, 19.23], [6.071, 2.571, 23.246], [6.026, 4.32, 21.288], [2.191, 6.078, 21.756], [3.308, 7.828, 21.472], [4.598, 0.873, 17.381], [8.556, 7.823, 21.482], [10.032, 7.824, 22.866], [5.744, 4.355, 19.281], [7.211, 6.106, 19.594], [6.027, 7.816, 21.287], [8.886, 2.57, 23.299], [10.034, 0.824, 22.865], [6.072, 6.069, 23.246], [3.299, 9.699, 17.834], [0.776, 4.326, 21.274], [5.926, 0.965, 19.128], [9.919, 2.479, 18.723], [0.989, 7.894, 17.531], [0.829, 2.577, 23.231], [3.269, 2.666, 17.743], [7.055, 2.644, 19.732], [4.775, 4.325, 22.868], [6.071, 9.573, 23.237], [2.436, 7.853, 14.69], [9.658, 3.873, 16.24], [3.31, 0.825, 21.47], [6.215, 6.915, 17.305], [4.775, 7.824, 22.868], [4.867, 9.632, 19.193], [0.718, 8.73, 14.951], [0.644, 0.763, 19.067], [3.306, 4.329, 21.472], [0.828, 6.075, 23.232], [5.877, 1.694, 15.841], [0.781, 0.831, 21.274], [4.776, 0.824, 22.866], [1.91, 9.616, 19.515], [1.868, 2.547, 19.636], [8.558, 0.823, 21.479], [8.061, 6.061, 17.699], [3.629, 2.576, 23.282], [3.629, 6.078, 23.287], [8.783, 8.159, 18.205], [9.783, 5.766, 18.823], [2.021, 1.781, 12.136], [8.607, 9.223, 19.105], [10.237, 5.251, 14.982], [8.897, 1.985, 16.828], [9.08, 6.732, 15.984], [3.723, 6.409, 15.728], [7.745, 2.046, 15.265], [2.144, 7.427, 12.608], [4.163, 4.815, 17.826], [0.328, 4.438, 13.129], [3.262, 9.103, 15.959], [8.416, 9.565, 15.094], [9.966, 0.218, 17.181], [6.052, 5.093, 13.512], [8.527, 9.791, 13.776], [2.504, 6.167, 17.45], [9.504, 9.156, 13.023], [4.511, 3.137, 16.119], [10.598, 5.442, 12.275], [5.284, 5.267, 16.162]]}, "run_times": ["melt and quench of 2 cells with the learned potential PET-MAD, 64 runs (166 atoms): 2,030 to 6,661 s each on 4 vCPUs (AMD EPYC, Intel Xeon).", "r²SCAN relaxation, 127 runs (166 atoms): 93 to 760 s each on 16 vCPUs (AMD EPYC, Intel Xeon).", "HSE06 single point, 4 runs (166 atoms): 392 to 608 s each on 16 vCPUs (AMD EPYC)."]}